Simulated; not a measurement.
{"material": "amorphous SiO₂/largely crystalline HfO₂ with an oxide layer of Y, at 10.9×10¹⁴ cations/cm²", "family": "thinner and thicker dipole layers between amorphous silica and largely crystalline hafnia", "design": {"dopant": "Y", "codopant": null, "share": 50, "cations": 12}, "added_cations_1e14_per_cm2": {"Y": 10.88}, "method": "Learned potentials made this structure. NEP89 quenched the two films, and PET-MAD relaxed them, and then, with every mass set to 25 u, melted the middle of the stack at 5000 K, held it at 3200 K for 4.5 ps, cooled it to 1400 K in 9 ps and then to 100 K, and relaxed it. r²SCAN at 500 eV (PAW, Γ point, dipole correction) then relaxed it for up to 12 steps, towards 0.12 eV/Å. Atoms tagged 0 stayed where the potentials put them, and those tagged 2 moved as one body. The undoped stacks' and crystalline oxides' values were calculated beforehand in the DFT code, with the same PAW files. A threshold shift is the vacuum step of a blank, which is the same stack with a layer of HfO₂, less this stack's. The blank's layer has as many cations as this one. What HSE06 adds to the blank is taken from a blank with eight. No cell was tested for whether bonds still join the silica to the hafnia.", "check_against_measurements": "At this dose the method failed its check. With La, Al and Y, mean shifts from the blank were 0.37 V off, where predicting no shift gives 0.29, though the three came out in the measured order. From the stack with no layer, which wasn't the check's zero, they were 0.20 V off. The measured values were interpolated or scaled from other doses, and the other elements and quantities are unchecked at this one. Measured with Y alone, in other stacks: −0.14 V for 0.1 nm of its oxide, and −0.22 V for 0.7 nm (Zheng et al., IEEE Transactions on Electron Devices, 2022).", "limits": "There is no silicon channel, gate metal or fixed charge, and the layer was put at the interface by hand. The potentials have no explicit long-range electrostatics. PET-MAD's energies favour large dipoles more than r²SCAN's do, so it probably exaggerates differences between layers. The slab's free faces can set its gap. The melt's height is fixed by an assumed volume for each oxide, which the added thickness mostly repeats.", "note": "This is one small glass. Its step scatters from glass to glass by 0.6 to 1.2 V, depending on the layer, so only the mean of many is a prediction. A state's shares are as the DFT code divides it among the atoms, and another division would give other shares.", "zero_of_the_shifts": "The blank only adds HfO₂ to HfO₂, which should shift nothing, yet its vacuum step lies 0.41 ± 0.05 V from that of the stack with no layer, for an unknown cause. So the zero of these shifts is unsure by about that much, and those from the blank were mostly more negative than the measured ones.", "threshold_shift_of_all_cells_V": {"mean": -0.667, "standard_error": 0.079, "cells": 128, "mean_from_the_stack_with_no_layer": -0.257}, "r2SCAN": {"vacuum_step_hafnia_less_silica_eV": 0.222, "slab_gap_eV": 3.598, "highest_filled_state_shares": {"O": 0.96, "Si": 0.0, "Hf": 0.04, "Y": 0.0}, "lowest_empty_state_shares": {"O": 0.65, "Si": 0.1, "Hf": 0.03, "Y": 0.22}, "threshold_shift_V": -1.895, "largest_force_left_eV_per_angstrom": 0.105, "dopants": {"Y": {"effective_coordination_number": 5.2, "oxygen_bond_angstrom": 2.281, "share_of_its_oxygens_on_Si": 0.46, "share_of_its_oxygens_on_Hf": 0.51}}, "Si_O_Si_bridges": 38, "oxygens_on_one_Si": 20, "O_O_bonds": 0}, "structure_from_the_learned_potentials": {"cell_angstrom": [10.5, 10.5, 31.0], "elements": "O O O O O Si Si O Si Si Si Si O O O O O O Si O O O Si O Si Si O Si Si O O O O O O Si O O O O Si O O O O Si Si Si O O O Si Si Si O O O O O O O Si O O O Si O O Si Si O O Hf O O O Hf Hf O O O O Hf O O Hf O O Hf O Hf O O O Hf O O O O O Hf Hf O O O O O O O Hf O O O O O O O Hf Hf Hf Hf O O O O O Hf O O Hf Hf O O Hf Hf O O Hf Hf O Hf Hf O O O O O Y O Y O O O Y O O O Y Y Y O Y Y O O Y O Y Y O O Y O O", "tags": "000111011101001011000011101100111010001100010100101011000010011110001111122112112121112111222211122221122222211211121122211122222212112112111221111111111111111111111111111111", "positions_angstrom": [[0.65, 7.372, 8.798], [7.923, 1.244, 9.027], [8.606, 9.774, 6.014], [0.594, 2.748, 15.339], [2.946, 10.444, 11.004], [6.713, 7.023, 10.097], [7.054, 9.508, 6.457], [7.234, 8.388, 10.666], [8.206, 2.802, 9.366], [6.188, 4.309, 11.111], [3.577, 5.791, 7.389], [1.315, 9.297, 14.054], [9.646, 9.429, 8.322], [1.666, 3.479, 5.462], [9.701, 7.579, 10.788], [0.365, 2.667, 7.56], [0.455, 4.325, 12.01], [4.365, 6.948, 14.667], [6.63, 6.561, 7.192], [2.725, 1.775, 7.084], [2.504, 6.864, 6.79], [7.392, 6.573, 8.637], [7.392, 3.095, 17.135], [8.62, 3.159, 18.16], [4.932, 2.71, 13.117], [6.426, 0.661, 8.764], [5.453, 0.432, 10.028], [10.296, 2.887, 11.718], [10.016, 9.482, 6.754], [9.395, 3.806, 5.689], [9.5, 2.987, 10.283], [7.008, 5.704, 11.099], [5.024, 10.044, 12.463], [0.58, 0.2, 6.571], [3.824, 3.479, 13.97], [1.262, 1.297, 7.573], [8.175, 3.65, 8.002], [7.003, 2.709, 5.763], [6.888, 3.198, 10.227], [5.001, 7.01, 10.136], [0.353, 3.848, 6.413], [1.536, 0.612, 9.002], [5.041, 6.431, 7.481], [4.345, 2.018, 11.785], [3.737, 4.37, 6.643], [5.941, 10.464, 13.837], [5.783, 1.675, 6.072], [3.136, 2.977, 6.078], [9.307, 2.58, 12.984], [4.432, 2.27, 5.345], [6.308, 1.866, 17.383], [7.929, 3.869, 6.416], [3.808, 5.815, 10.174], [1.429, 0.4, 10.58], [6.676, 9.743, 8.03], [6.801, 7.912, 6.287], [5.627, 1.62, 7.707], [6.175, 0.134, 5.63], [5.42, 1.508, 14.109], [0.434, 5.36, 7.03], [0.163, 8.031, 6.337], [10.276, 8.524, 9.578], [0.472, 9.597, 10.63], [6.138, 3.742, 12.669], [2.202, 0.141, 14.074], [0.928, 6.899, 7.243], [2.892, 5.455, 8.82], [7.207, 5.324, 6.305], [4.436, 0.501, 11.252], [0.453, 4.032, 16.352], [4.673, 4.499, 10.575], [2.913, 6.333, 11.4], [6.561, 7.552, 15.082], [1.416, 0.109, 23.642], [10.16, 8.214, 25.652], [6.583, 1.388, 22.017], [4.943, 5.642, 21.594], [3.163, 1.526, 24.125], [7.042, 9.409, 21.172], [10.159, 1.443, 21.963], [6.665, 0.156, 25.597], [3.225, 0.431, 16.945], [10.161, 6.774, 24.129], [1.969, 5.799, 19.592], [4.886, 0.954, 19.84], [10.09, 2.453, 19.348], [4.912, 7.889, 23.838], [3.036, 6.633, 21.936], [8.385, 0.429, 21.462], [3.118, 4.115, 21.703], [4.913, 9.362, 25.227], [8.424, 5.361, 23.643], [3.162, 0.157, 25.598], [8.409, 7.887, 23.841], [1.079, 0.048, 21.456], [3.22, 1.118, 21.97], [5.384, 9.511, 15.009], [6.659, 8.215, 25.655], [4.912, 2.64, 23.835], [6.664, 5.405, 25.597], [4.913, 4.112, 25.226], [2.666, 4.642, 18.09], [1.517, 9.025, 20.249], [10.165, 5.406, 25.602], [3.163, 5.407, 25.6], [3.163, 8.217, 25.653], [8.424, 0.109, 23.643], [1.415, 5.359, 23.643], [10.165, 0.155, 25.6], [5.245, 10.289, 21.527], [7.93, 2.853, 15.576], [8.413, 2.638, 23.84], [0.798, 3.448, 17.861], [9.79, 9.432, 21.474], [0.134, 3.833, 20.63], [1.412, 7.887, 23.842], [3.692, 3.154, 16.69], [1.279, 5.185, 21.505], [3.161, 6.777, 24.127], [6.66, 6.776, 24.129], [1.413, 9.362, 25.228], [4.772, 6.464, 19.746], [8.747, 0.843, 19.563], [8.295, 8.204, 15.814], [4.917, 0.113, 23.642], [10.164, 2.965, 25.65], [8.413, 9.361, 25.227], [6.661, 2.966, 25.651], [1.415, 2.638, 23.838], [1.415, 4.111, 25.227], [6.122, 6.299, 18.325], [3.165, 2.965, 25.652], [6.604, 6.66, 22.032], [4.262, 2.686, 21.038], [6.662, 1.528, 24.127], [10.317, 6.532, 21.94], [7.675, 7.254, 19.098], [8.416, 4.111, 25.227], [2.946, 7.677, 20.032], [10.18, 8.25, 17.864], [4.439, 1.676, 17.988], [10.164, 1.524, 24.126], [4.914, 5.362, 23.641], [1.05, 1.016, 19.598], [10.241, 9.636, 13.761], [4.09, 5.801, 17.343], [1.948, 8.164, 13.043], [8.468, 8.517, 12.52], [6.48, 7.846, 13.144], [8.539, 4.52, 14.127], [2.863, 8.358, 18.141], [3.543, 3.107, 19.185], [6.795, 5.591, 14.903], [8.386, 9.324, 17.816], [9.595, 6.636, 13.589], [7.536, 10.444, 13.649], [1.651, 5.168, 16.303], [4.775, 4.843, 15.556], [2.634, 1.894, 15.192], [9.299, 1.062, 14.821], [1.491, 8.603, 15.57], [0.694, 6.449, 12.022], [4.213, 7.784, 12.649], [9.674, 4.96, 15.972], [4.209, 8.816, 20.96], [8.459, 7.558, 21.214], [9.742, 0.247, 16.785], [3.728, 8.49, 16.264], [10.254, 7.184, 15.943], [6.489, 4.494, 17.333], [5.731, 3.987, 20.939], [1.177, 9.838, 18.066], [5.822, 7.785, 17.035], [0.881, 1.641, 11.461]]}, "structure_after_r2SCAN": {"cell_angstrom": [10.5, 10.5, 31.0], "elements": "O O O O O Si Si O Si Si Si Si O O O O O O Si O O O Si O Si Si O Si Si O O O O O O Si O O O O Si O O O O Si Si Si O O O Si Si Si O O O O O O O Si O O O Si O O Si Si O O Hf O O O Hf Hf O O O O Hf O O Hf O O Hf O Hf O O O Hf O O O O O Hf Hf O O O O O O O Hf O O O O O O O Hf Hf Hf Hf O O O O O Hf O O Hf Hf O O Hf Hf O O Hf Hf O Hf Hf O O O O O Y O Y O O O Y O O O Y Y Y O Y Y O O Y O Y Y O O Y O O", "tags": "000111011101001011000011101100111010001100010100101011000010011110001111122112112121112111222211122221122222211211121122211122222212112112111221111111111111111111111111111111", "positions_angstrom": [[0.65, 7.372, 8.798], [7.923, 1.244, 9.027], [8.606, 9.774, 6.014], [0.335, 2.52, 15.194], [2.904, 10.355, 10.96], [6.666, 7.004, 10.096], [7.054, 9.508, 6.457], [7.163, 8.378, 10.655], [8.206, 2.8, 9.363], [6.136, 4.281, 11.082], [3.577, 5.791, 7.389], [1.101, 9.153, 13.99], [9.646, 9.429, 8.322], [1.666, 3.479, 5.462], [9.605, 7.543, 10.746], [0.365, 2.667, 7.56], [0.488, 4.197, 12.02], [4.068, 6.935, 14.578], [6.63, 6.561, 7.192], [2.725, 1.775, 7.084], [2.504, 6.864, 6.79], [7.392, 6.573, 8.637], [6.996, 2.951, 16.988], [8.2, 2.995, 18.034], [4.791, 2.663, 13.03], [6.426, 0.661, 8.764], [5.429, 0.397, 9.992], [10.238, 2.819, 11.713], [10.016, 9.482, 6.754], [9.395, 3.806, 5.689], [9.524, 2.98, 10.234], [6.966, 5.671, 11.083], [4.939, 10.007, 12.4], [0.58, 0.2, 6.571], [3.619, 3.407, 13.808], [1.262, 1.297, 7.573], [8.175, 3.65, 8.002], [7.003, 2.709, 5.763], [6.887, 3.185, 10.219], [4.961, 6.979, 10.111], [0.353, 3.848, 6.413], [1.536, 0.612, 9.002], [5.041, 6.431, 7.481], [4.262, 1.979, 11.672], [3.737, 4.37, 6.643], [5.782, 10.419, 13.8], [5.783, 1.675, 6.072], [3.136, 2.977, 6.078], [9.138, 2.538, 12.878], [4.432, 2.27, 5.345], [5.947, 1.7, 17.229], [7.929, 3.869, 6.416], [3.776, 5.795, 10.177], [1.387, 0.345, 10.572], [6.676, 9.743, 8.03], [6.801, 7.912, 6.287], [5.627, 1.62, 7.707], [6.175, 0.134, 5.63], [5.252, 1.465, 14.032], [0.434, 5.36, 7.03], [0.163, 8.031, 6.337], [10.231, 8.49, 9.578], [0.449, 9.543, 10.607], [6.035, 3.681, 12.624], [2.198, -0.155, 14.014], [0.928, 6.899, 7.243], [2.892, 5.455, 8.82], [7.207, 5.324, 6.305], [4.382, 0.453, 11.187], [0.148, 3.814, 16.191], [4.636, 4.465, 10.528], [2.84, 6.289, 11.371], [6.249, 7.442, 15.011], [0.828, -0.206, 23.45], [9.572, 7.9, 25.46], [5.991, 1.119, 21.816], [4.385, 5.353, 21.417], [2.575, 1.211, 23.933], [6.467, 9.14, 20.963], [9.593, 1.153, 21.746], [6.077, -0.159, 25.405], [2.893, 0.279, 16.763], [9.573, 6.46, 23.936], [1.488, 5.553, 19.402], [4.349, 0.658, 19.646], [9.634, 2.183, 19.172], [4.324, 7.574, 23.646], [2.459, 6.322, 21.745], [7.822, 0.151, 21.259], [2.583, 3.802, 21.51], [4.325, 9.047, 25.035], [7.836, 5.046, 23.451], [2.575, -0.158, 25.406], [7.822, 7.572, 23.649], [0.545, -0.228, 21.272], [2.646, 0.826, 21.776], [5.209, 9.469, 14.958], [6.071, 7.9, 25.463], [4.324, 2.326, 23.643], [6.076, 5.09, 25.405], [4.325, 3.797, 25.034], [2.28, 4.407, 17.969], [0.971, 8.764, 20.038], [9.578, 5.091, 25.41], [2.575, 5.092, 25.408], [2.576, 7.902, 25.461], [7.836, -0.206, 23.451], [0.827, 5.044, 23.451], [9.577, -0.16, 25.408], [4.682, 9.995, 21.35], [7.589, 2.73, 15.446], [7.825, 2.323, 23.648], [0.408, 3.233, 17.708], [9.221, 9.158, 21.272], [-0.345, 3.544, 20.448], [0.824, 7.572, 23.65], [3.368, 2.982, 16.51], [0.753, 4.924, 21.331], [2.573, 6.462, 23.935], [6.072, 6.461, 23.936], [0.825, 9.047, 25.036], [4.311, 6.316, 19.626], [8.238, 0.541, 19.341], [8.017, 8.073, 15.64], [4.33, -0.202, 23.45], [9.577, 2.65, 25.458], [7.825, 9.046, 25.035], [6.073, 2.651, 25.459], [0.828, 2.323, 23.646], [0.827, 3.796, 25.035], [5.674, 6.136, 18.222], [2.577, 2.65, 25.46], [6.04, 6.37, 21.848], [3.765, 2.391, 20.909], [6.074, 1.213, 23.935], [9.759, 6.231, 21.745], [7.255, 7.077, 18.933], [7.828, 3.796, 25.035], [2.419, 7.435, 19.859], [9.827, 8.06, 17.715], [4.078, 1.505, 17.834], [9.576, 1.21, 23.934], [4.326, 5.047, 23.449], [0.59, 0.77, 19.432], [10.077, 9.628, 13.665], [3.703, 5.606, 17.264], [1.674, 8.0, 12.977], [8.305, 8.412, 12.556], [6.236, 7.77, 13.072], [8.182, 4.404, 14.022], [2.543, 8.223, 18.011], [3.132, 2.875, 19.018], [6.457, 5.484, 14.807], [8.048, 9.162, 17.747], [9.368, 6.502, 13.479], [7.37, 10.375, 13.602], [1.358, 4.926, 16.128], [4.395, 4.783, 15.445], [2.402, 1.762, 14.983], [9.045, 0.969, 14.772], [1.162, 8.456, 15.501], [0.54, 6.322, 11.973], [3.971, 7.814, 12.612], [9.379, 4.759, 15.822], [3.545, 8.55, 20.963], [7.914, 7.285, 21.083], [9.434, 0.121, 16.711], [3.429, 8.52, 16.155], [9.946, 6.995, 15.843], [6.094, 4.344, 17.191], [5.205, 3.725, 20.748], [0.816, 9.661, 17.892], [5.451, 7.644, 16.93], [0.813, 1.548, 11.486]]}, "run_times": ["melt and quench of 2 cells with the learned potential PET-MAD, 64 runs (174 atoms): 2,222 to 5,512 s each on 4 vCPUs (AMD EPYC, Intel Xeon).", "r²SCAN relaxation, 128 runs (174 atoms): 111 to 937 s each on 16 vCPUs (AMD EPYC, Intel Xeon).", "HSE06 single point, 4 runs (174 atoms): 446 to 554 s each on 16 vCPUs (AMD EPYC)."]}